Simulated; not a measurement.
{"subject": "A step of wet etching: the Mo–N bond of MoO₂(OH)–NHMoO₂OH, attacked in water by F⁻, with 3 further water molecules", "context": "The cluster is a free molecule that stands for one site of the oxidised surface of a nitride of Mo, with no lattice to hold it. A metal starts with at most four neighbours here, fewer than it has in many solids, and so may react far more easily than its film. Its levels include its uptake of water, which is taken to be fast, so they aren't like for like with a nonmetal's. It can take up only the case's own few waters, which it shares with any second metal, so it may still have too few. The etchant is met in ammonium fluoride and buffered HF. Clusters and etchants are crossed systematically, so this needn't be a workable etch, and one step's rate isn't a film's etch rate.", "cluster_smiles": "[O]=[Mo](=[O])([OH])[NH:2][Mo:1](=[O])(=[O])[OH]", "etchant_smiles": "[F-:3]", "numbered_atoms": "1 is the centre, 2 leaves it, and 3 or an atom like it attacks. Protons on N, O, S and halogens are free to move, so the names are of the starting forms.", "total_charge": -1, "method": {"search": "A learned potential (OrbMol-v2), with a correction for the solvent that we fitted to DFT, searched at random for the complexes, intermediates and saddles, with protons passing directly or by way of the other molecules. It kept only paths on which the named etchant breaks the named bond, though a water may bind the centre too, and which leave the cluster's other bonds whole. So an attack by another of the molecules, on another bond or on a capping group may be faster. It also left out structures with a further bridge to a metal, which can be much lower. Most of that search ran on a quicker network that we taught to copy the potential, which then refined the lowest. A second search tried more of the waters on each metal, and other ways of sharing them and their protons, at the minima and saddles of the likelier paths, and a third did so again at those that then seemed to decide the barrier. DFT converged those that seemed clearly lower, and ωB97M-V chose among them. B3LYP-D4 binds each of a metal's ligands about 10 kJ/mol more weakly than ωB97M-V. That, and its liking for H₃O⁺, were then allowed for in choosing those forms, the paths and the side wells. All structures are closed shells, so no path by way of radicals, or of the solid's own electrons and holes, was searched.", "structures_and_vibrations": "B3LYP-D4 in PySCF, in a C-PCM continuum of water with SMD's radii (but at least 2 Å for metals), then converged the lowest candidates, followed each saddle downhill to both its ends by relaxations in short steps, and gave the vibrations, by differences of its forces. Its basis is def2-SVP on H to F, and def2-TZVP on heavier atoms without the main groups' f functions, with diffuse functions on N, chalcogens and halogens. Every structure, vibration and energy here is from DFT or beyond. ", "energies": "Final energies are single points by PySCF, in the def2-TZVPD basis with density fitting, in SMD's continuum of water at 25 °C, with SMD18's radii for Br and I and at least 2 Å for each metal. Elements past Kr have def2's scalar-relativistic core potentials, and there is no other relativity, no spin–orbit coupling and no counterpoise correction. The second continuum is C-PCM, with 1.2 times the van der Waals radii (1.32 Å for H, and at least 2.4 Å for metals) and no surface tensions. The values in a vacuum are on the same structures. There most ions with two or more negative charges don't bind their last electrons, which only the basis holds in. CCSD(T) is a composite estimate of its basis limit in a vacuum, with ωB97M-V's solvation energy added: Hartree–Fock in quadruple zeta, MP2's correlation extrapolated from triple and quadruple zeta (both by PySCF), and Psi4's DLPNO-CCSD(T) less its local MP2 in triple zeta, with its normal cut-offs, but for a tight one on pairs and looser ones on triples. The bases are jun-cc-pV(n+d)Z for H, B to F and Al to Cl, cc-pwCVnZ for the d block, and aug-cc-pwCVnZ less its highest diffuse shell for the heavier p block, with core potentials from Cu on. The d block's outer cores and the heavier p block's d shells are correlated, and other cores are frozen. On 14 small reactions of ours, the local approximation was 0.014 eV (0.6% of their mean size) from canonical CCSD(T) on average, and at most 0.04 eV (3%), and bound every complex a little too weakly.", "charges_and_bond_orders": "Charges, Wiberg's bond orders (both in intrinsic atomic orbitals) and frontier levels are ωB97M-V's in SMD. Atoms are numbered by their lines in that point's own structure, and angles are in degrees.", "free_energies": "A free energy adds to each method's energy the zero-point and thermal terms of a rigid rotor and harmonic oscillator, with Grimme's free-rotor entropy for soft modes, at 1 mol/L. Each state is the lowest arrangement that was found for it, with no symmetry number or entropy of conformers, so values are for one bond. Changes of conformer and of hydrogen bonds, the moves of protons away from an intermediate's centre or within the reactants' and products' complexes, and a metal's uptake of water are all taken to be fast.", "barriers_and_rates": "The barrier is the largest rise in free energy along the path, from the separate reactants, their complex, or any intermediate that is reached before that rise's top. B3LYP-D4, with estimated thermal terms, judges which minima off the path are so reached. But where such a minimum seemed deep enough to raise the barrier, and its way in lay within about 30 kJ/mol of that top, ωB97M-V at 25 °C settles it for all methods. Every method's barrier is along the path that is lowest by ωB97M-V, which needn't be its own lowest. Rates are Eyring's, with no tunnelling or recrossing. The continuum is that of pure water at 25 °C at every temperature, which is a rough stand-in for a hot or concentrated bath, and its own entropy is counted in the energy. Bringing molecules together costs a gas's entropy here, so a barrier from the separate reactants probably grows too fast with temperature, by roughly 15 kJ/mol in 100 K, and these rates give no reliable activation energy."}, "known_errors": "These calculations missed their check against measurements, in every method. On 31 measured rates of molecules in water, ωB97M-V's barriers are 13 kJ/mol (17%) off on average, which is over a hundredfold in rate. It orders 49 of 53 clearly different pairs of molecules' rates rightly, but its differences are about as far off as the measured ones are large. Against 19 etch rates of Si, Ge and their compounds, each taken as one site's barrier, it's 27 kJ/mol (30%) off, and orders only 16 of 21 clear pairs rightly, so it doesn't predict selectivities. Its 22 activation energies are 30 kJ/mol (51%) too low on average. No molecule tested an oxidation, fluoride's attack on Si, or any bond of Si or Ge but Si–O, and nothing tested HfO₂, ZrO₂, a low-k film or any III–V compound but AlN. For metals, ωB97M-V's barriers are 15 kJ/mol (29%) too low on average for eight exchanges on dissolved Al and Ga. Against nine etch rates of metals' oxides they are 44 (54%) too low, and order only 8 of 14 clear pairs rightly. In our own tests, three new searches in place of the one, with an earlier and less thorough way of following them up, moved 102 barriers by 4 kJ/mol (6%) on average, 13 of them by over 10, and by at most 26. Converging and vibrating the structures again in a triple-zeta basis on every atom moved 21 smaller cases' barriers by 1.2 kJ/mol (1.4%) on average, and by at most 4. The forces leave out the grid's response. Adding it, on a finer grid, moved 34 structures' free energies by 0.3 kJ/mol on average (0.4% of a typical barrier), and by at most 3.", "separate_reactants": {"about": "The zero of every level is the cluster alone at 1 mol/L, and the etchant together with its waters at 1 mol/L, each in the continuum. Its metal has taken up no more water there, so the other levels include any that it then binds.", "cluster": {"centre": "Mo6", "centre's_charge": 1.9, "centre's_neighbours": [{"atoms": "Mo6–N5", "group": "NH(Mo), which leaves", "length_ang": 1.949, "bond_order": 0.83, "charge": -0.98, "hydrogen_bonds_accepted": 0}, {"atoms": "Mo6–O7", "group": "O", "length_ang": 1.699, "bond_order": 1.72, "charge": -0.62, "hydrogen_bonds_accepted": 0, "angle_from_the_leaving_atom": 108}, {"atoms": "Mo6–O8", "group": "O", "length_ang": 1.699, "bond_order": 1.72, "charge": -0.62, "hydrogen_bonds_accepted": 0, "angle_from_the_leaving_atom": 108}, {"atoms": "Mo6–O9", "group": "OH", "length_ang": 1.877, "bond_order": 0.84, "charge": -0.78, "hydrogen_bonds_accepted": 0, "angle_from_the_leaving_atom": 111}], "highest_filled_eV": -10.605, "lowest_empty_eV": -0.742}, "etchant_with_its_waters": {"molecules": "F⁻ + 3 H₂O", "highest_filled_eV": -11.043, "imaginary_modes_counted_as_real_per_cm": ["44i"]}}, "mechanism": "binding first: the metal takes a new group, beside its waters or in place of one, and the bond breaks afterwards", "lowest_path_found": [{"point": "the reactants' complex", "molecules": "Mo₂H₆NO₈⁻ + HF + H₂O", "free_energy_at_25_C_kJ_per_mol": {"ωB97M-V": -16.9, "PBE0-D3(BJ)": -13.0, "r²SCAN-D4": -31.7, "LC-ωPBE-D3(BJ)": -17.0, "ωB97M-V in C-PCM": -37.6}, "energy_without_thermal_terms_by_ωB97M-V_kJ_per_mol": -107.2, "centre": "Mo6", "centre's_charge": 1.83, "centre's_neighbours": [{"atoms": "Mo6–N5", "group": "NH₂(Mo), which leaves", "length_ang": 2.091, "bond_order": 0.53, "charge": -0.96, "hydrogen_bonds_accepted": 0}, {"atoms": "Mo6–O7", "group": "O", "length_ang": 1.742, "bond_order": 1.45, "charge": -0.76, "hydrogen_bonds_accepted": 1, "angle_from_the_leaving_atom": 114}, {"atoms": "Mo6–O8", "group": "O", "length_ang": 1.725, "bond_order": 1.59, "charge": -0.72, "hydrogen_bonds_accepted": 0, "angle_from_the_leaving_atom": 101}, {"atoms": "Mo6–O9", "group": "O", "length_ang": 1.729, "bond_order": 1.55, "charge": -0.75, "hydrogen_bonds_accepted": 0, "angle_from_the_leaving_atom": 114}]}, {"point": "saddle 1", "what": "Between the two ends of its descents, Mo6–F10 forms and H16 moves from F10 to O3.", "unstable_mode_per_cm": "99i", "that_mode_mostly_changes": ["Mo6–F10", "O3–H16", "F10–H16"], "free_energy_at_25_C_kJ_per_mol": {"ωB97M-V": -16.7, "PBE0-D3(BJ)": -9.3, "r²SCAN-D4": -34.1, "LC-ωPBE-D3(BJ)": -14.9, "ωB97M-V in C-PCM": -48.6}, "energy_without_thermal_terms_by_ωB97M-V_kJ_per_mol": -110.4, "centre": "Mo6", "centre's_charge": 1.83, "centre's_neighbours": [{"atoms": "Mo6–N5", "group": "NH₂(Mo), which leaves", "length_ang": 2.066, "bond_order": 0.58, "charge": -0.98, "hydrogen_bonds_accepted": 0}, {"atoms": "Mo6–O7", "group": "O", "length_ang": 1.745, "bond_order": 1.44, "charge": -0.78, "hydrogen_bonds_accepted": 1, "angle_from_the_leaving_atom": 114}, {"atoms": "Mo6–O8", "group": "O", "length_ang": 1.737, "bond_order": 1.51, "charge": -0.73, "hydrogen_bonds_accepted": 1, "angle_from_the_leaving_atom": 98}, {"atoms": "Mo6–O9", "group": "O", "length_ang": 1.729, "bond_order": 1.56, "charge": -0.75, "hydrogen_bonds_accepted": 0, "angle_from_the_leaving_atom": 116}, {"atoms": "Mo6–F10", "group": "FH", "length_ang": 2.577, "bond_order": 0.1, "charge": -0.6, "hydrogen_bonds_accepted": 0, "angle_from_the_leaving_atom": 70}], "other_changing_bonds": [{"atoms": "O3–H16", "length_ang": 1.258, "bond_order": 0.37}, {"atoms": "F10–H16", "length_ang": 1.094, "bond_order": 0.45}]}, {"point": "intermediate 1", "what": "an intermediate with the bond whole, and a new group other than water on the metal", "molecules": "Mo₂H₅NO₇F⁻ + 2 H₂O", "free_energy_at_25_C_kJ_per_mol": {"ωB97M-V": -50.3, "PBE0-D3(BJ)": -43.4, "r²SCAN-D4": -64.2, "LC-ωPBE-D3(BJ)": -48.3, "ωB97M-V in C-PCM": -81.5}, "energy_without_thermal_terms_by_ωB97M-V_kJ_per_mol": -141.4, "centre": "Mo6", "centre's_charge": 1.89, "centre's_neighbours": [{"atoms": "Mo6–N5", "group": "NH₂(Mo), which leaves", "length_ang": 2.431, "bond_order": 0.23, "charge": -0.97, "hydrogen_bonds_accepted": 0}, {"atoms": "Mo6–O7", "group": "O", "length_ang": 1.706, "bond_order": 1.72, "charge": -0.63, "hydrogen_bonds_accepted": 0, "angle_from_the_leaving_atom": 88}, {"atoms": "Mo6–O8", "group": "OH", "length_ang": 1.869, "bond_order": 0.88, "charge": -0.79, "hydrogen_bonds_accepted": 0, "angle_from_the_leaving_atom": 83}, {"atoms": "Mo6–O9", "group": "O", "length_ang": 1.715, "bond_order": 1.67, "charge": -0.65, "hydrogen_bonds_accepted": 0, "angle_from_the_leaving_atom": 164}, {"atoms": "Mo6–F10", "group": "F", "length_ang": 1.953, "bond_order": 0.51, "charge": -0.6, "hydrogen_bonds_accepted": 0, "angle_from_the_leaving_atom": 75}, {"atoms": "Mo6–O11", "group": "OH₂", "length_ang": 2.368, "bond_order": 0.18, "charge": -0.75, "hydrogen_bonds_accepted": 0, "angle_from_the_leaving_atom": 80}]}, {"point": "saddle 2", "what": "Between the two ends of its descents, Mo6–N5 breaks.", "unstable_mode_per_cm": "49i", "that_mode_mostly_changes": ["N5–Mo6"], "free_energy_at_25_C_kJ_per_mol": {"ωB97M-V": -23.3, "PBE0-D3(BJ)": -35.0, "r²SCAN-D4": -48.2, "LC-ωPBE-D3(BJ)": -24.3, "ωB97M-V in C-PCM": -46.8}, "energy_without_thermal_terms_by_ωB97M-V_kJ_per_mol": -108.9, "centre": "Mo6", "centre's_charge": 1.93, "centre's_neighbours": [{"atoms": "Mo6–N5", "group": "NH₂(Mo), which leaves", "length_ang": 3.237, "bond_order": 0.04, "charge": -0.95, "hydrogen_bonds_accepted": 0}, {"atoms": "Mo6–O7", "group": "O", "length_ang": 1.719, "bond_order": 1.6, "charge": -0.72, "hydrogen_bonds_accepted": 0, "angle_from_the_leaving_atom": 169}, {"atoms": "Mo6–O8", "group": "O", "length_ang": 1.728, "bond_order": 1.5, "charge": -0.73, "hydrogen_bonds_accepted": 1, "angle_from_the_leaving_atom": 75}, {"atoms": "Mo6–O9", "group": "O", "length_ang": 1.745, "bond_order": 1.4, "charge": -0.76, "hydrogen_bonds_accepted": 1, "angle_from_the_leaving_atom": 81}, {"atoms": "Mo6–F10", "group": "F", "length_ang": 1.902, "bond_order": 0.58, "charge": -0.56, "hydrogen_bonds_accepted": 0, "angle_from_the_leaving_atom": 64}]}, {"point": "the products' complex", "molecules": "MoH₇NO₅ + MoH₂O₄F⁻", "free_energy_at_25_C_kJ_per_mol": {"ωB97M-V": -88.0, "PBE0-D3(BJ)": -76.8, "r²SCAN-D4": -107.3, "LC-ωPBE-D3(BJ)": -85.1, "ωB97M-V in C-PCM": -119.3}, "energy_without_thermal_terms_by_ωB97M-V_kJ_per_mol": -187.6, "centre": "Mo6", "centre's_charge": 1.91, "centre's_neighbours": [{"atoms": "Mo6–N5", "group": "NH₃(Mo), which leaves", "length_ang": 5.968, "bond_order": 0, "charge": -0.8, "hydrogen_bonds_accepted": 0}, {"atoms": "Mo6–O7", "group": "O", "length_ang": 1.742, "bond_order": 1.44, "charge": -0.76, "hydrogen_bonds_accepted": 1}, {"atoms": "Mo6–O8", "group": "O", "length_ang": 1.743, "bond_order": 1.43, "charge": -0.77, "hydrogen_bonds_accepted": 1}, {"atoms": "Mo6–O9", "group": "O", "length_ang": 1.727, "bond_order": 1.59, "charge": -0.73, "hydrogen_bonds_accepted": 0}, {"atoms": "Mo6–F10", "group": "F", "length_ang": 1.931, "bond_order": 0.54, "charge": -0.59, "hydrogen_bonds_accepted": 0}, {"atoms": "Mo6–O13", "group": "OH₂", "length_ang": 2.423, "bond_order": 0.16, "charge": -0.78, "hydrogen_bonds_accepted": 0}]}], "barrier": {"at_25_C_kJ_per_mol": {"ωB97M-V": 27.0, "PBE0-D3(BJ)": 8.4, "r²SCAN-D4": 16.0, "LC-ωPBE-D3(BJ)": 23.9, "ωB97M-V in C-PCM": 34.7}, "range_over_the_methods_kJ_per_mol": 26.3, "that_range_as_percent_of_ωB97M-V's_barrier": 97, "by_ωB97M-V_it_runs": "from intermediate 1 to saddle 2", "its_parts_by_ωB97M-V_kJ_per_mol": {"energy_in_a_vacuum": 22.3, "the_continuum": 10.1, "zero_point_energy": -5.7, "thermal_enthalpy": -1.8, "minus_T_times_entropy": 2.1}, "the_same_rise_by_the_structures'_B3LYP-D4_kJ_per_mol": 5.8}, "rates": [{"celsius": 25, "barrier_by_ωB97M-V_kJ_per_mol": 27.0, "log10_of_the_rate_per_second_with_1_mol_per_L_of_etchant": {"ωB97M-V": 8.1, "PBE0-D3(BJ)": 11.3, "r²SCAN-D4": 10.0, "LC-ωPBE-D3(BJ)": 8.6, "ωB97M-V in C-PCM": 6.7}}, {"celsius": 80, "barrier_by_ωB97M-V_kJ_per_mol": 27.8, "log10_of_the_rate_per_second_with_1_mol_per_L_of_etchant": {"ωB97M-V": 8.8, "PBE0-D3(BJ)": 11.5, "r²SCAN-D4": 10.4, "LC-ωPBE-D3(BJ)": 9.2, "ωB97M-V in C-PCM": 7.6}}], "net_reaction": {"about": "That bond's reaction with the neutral reagent, between separate molecules in the continuum with no explicit water, each at 1 mol/L but for water, which is pure. The form of [NH2][Mo](=[O])(=[O])[OH] that is used has NH₃(Mo) and O(Mo) in place of the named form's NH₂(Mo) and OH(Mo), since none was found that is clearly lower by ωB97M-V. Against eight measured equilibria, ωB97M-V's net reactions are 28 kJ/mol (109%) too favourable for the four in which HF replaces a borate's OH, and 6 (47%) off on average for the rest. Against the NBS tables (Wagman et al., J. Phys. Chem. Ref. Data 11, Suppl. 2, 1982), ωB97M-V in SMD hydrates a lone HF 14 kJ/mol (43%) too weakly, and a water 4 kJ/mol (16%) too strongly, which by itself makes the side with HF too high.", "smiles": "F + [O]=[Mo](=[O])([OH])[NH][Mo](=[O])(=[O])[OH] >> [NH2][Mo](=[O])(=[O])[OH] + [O]=[Mo](=[O])([OH])[F]", "free_energy_at_25_C_kJ_per_mol": {"ωB97M-V": -81.7, "PBE0-D3(BJ)": -74.3, "r²SCAN-D4": -86.3, "LC-ωPBE-D3(BJ)": -84.7, "CCSD(T)": -83.5, "ωB97M-V in C-PCM": -75.8}, "energy_without_thermal_terms_by_ωB97M-V_kJ_per_mol": -82.1}, "starts_in_the_search": 9867, "series": ["MO₂(OH)–NHMO₂OH, in which what changes is the element M", "MoO₂(OH)–NHMoO₂OH with each etchant"], "structures_ang": {"the separate cluster": ["O 0.164 -0.481 -2.992", "Mo 0.051 0.493 -1.607", "O 1.577 1.134 -1.212", "O -1.147 1.915 -1.856", "N -0.518 -0.642 -0.127", "Mo -0.017 -0.482 1.750", "O 0.111 1.175 2.108", "O -1.243 -1.191 2.688", "O 1.590 -1.389 2.093", "H -1.884 1.821 -2.487", "H -1.121 -1.439 -0.374", "H 2.438 -0.914 2.017"], "the reactants' complex": ["O 2.582 -0.608 0.826", "Mo 1.559 0.820 0.476", "O 1.783 1.890 1.802", "O 2.302 1.588 -0.872", "N -0.420 1.703 -0.068", "Mo -1.342 1.206 -1.877", "O -2.288 -0.256 -1.812", "O -2.445 2.520 -2.058", "O -0.281 1.250 -3.241", "F 2.063 -2.149 2.567", "O 0.531 -0.605 -1.168", "O -0.015 -0.375 1.702", "O -2.027 -1.681 0.540", "H 0.167 -1.441 -0.833", "H -1.089 1.526 0.690", "H 2.348 -1.503 1.804", "H 1.130 -0.841 -1.896", "H -1.799 -2.601 0.331", "H -0.273 2.720 -0.061", "H 0.445 -1.050 2.235", "H -0.759 -0.866 1.245", "H -2.171 -1.245 -0.332"], "saddle 1": ["O 2.424 1.017 -1.866", "Mo 1.566 1.067 -0.395", "O 2.275 -0.658 0.427", "O 2.534 2.040 0.634", "N 0.129 -0.616 -1.297", "Mo -1.163 -1.773 -0.174", "O -0.845 -1.742 1.541", "O -2.605 -0.838 -0.431", "O -1.468 -3.372 -0.756", "F 1.232 -2.711 -0.038", "O -2.159 1.748 0.459", "O 0.191 0.824 1.554", "O 0.133 2.195 -0.887", "H -2.503 0.878 0.148", "H -0.404 -0.094 -1.999", "H 1.754 -1.782 0.211", "H 0.770 -1.222 -1.818", "H -2.923 2.321 0.617", "H -0.680 1.258 1.424", "H -0.048 -0.110 1.752", "H 2.554 -0.583 1.353", "H -0.761 2.152 -0.458"], "intermediate 1": ["O 1.227 0.653 -1.435", "Mo 0.089 1.787 -0.745", "O -0.029 3.181 -1.753", "O 0.545 2.261 0.859", "N -1.711 0.850 -0.670", "Mo -1.887 -1.429 0.157", "O -3.154 -0.900 1.168", "O -0.409 -0.926 1.185", "O -1.884 -3.139 0.294", "F -2.853 -1.432 -1.540", "O -0.198 -1.724 -1.476", "O 2.507 1.100 2.436", "O 2.179 -0.997 0.675", "H 0.402 -0.955 -1.603", "H -2.352 1.365 -0.055", "H 1.834 1.600 1.919", "H -0.575 -1.912 -2.350", "H 2.088 -0.469 -0.144", "H -2.153 0.834 -1.595", "H 3.322 1.618 2.356", "H 0.568 -1.040 0.969", "H 2.440 -0.326 1.350"], "saddle 2": ["O -2.668 -1.616 -2.687", "Mo -1.330 -1.624 -1.582", "O -0.239 -0.280 -2.006", "O -0.511 -3.140 -1.621", "N -1.942 -1.377 0.251", "Mo 0.138 -0.456 2.554", "O 1.004 -0.061 3.986", "O -0.568 1.006 1.961", "O 1.289 -1.072 1.396", "F -1.151 -1.757 3.066", "O -0.643 2.120 -0.580", "O 2.043 2.432 -0.505", "O 2.018 -0.099 -0.875", "H 2.133 0.915 -0.735", "H -2.010 -2.158 0.903", "H -0.607 1.322 -1.152", "H -0.702 1.750 0.329", "H 1.133 -0.198 -1.407", "H -2.619 -0.649 0.483", "H 1.051 2.496 -0.562", "H 1.796 -0.495 0.036", "H 2.385 2.943 -1.255"], "the products' complex": ["O 1.471 -2.372 -1.833", "Mo 1.156 -1.576 -0.329", "O 2.029 -2.477 0.864", "O -0.547 -1.848 0.008", "N 3.029 -0.290 -0.676", "Mo -2.467 1.781 0.384", "O -1.026 1.813 1.363", "O -2.098 1.050 -1.154", "O -2.774 3.441 0.016", "F -4.193 1.452 1.187", "O 1.050 0.132 1.270", "O 0.459 0.321 -1.447", "O -2.502 -0.509 1.173", "H 1.077 -0.248 2.161", "H 3.008 0.221 -1.562", "H 0.260 0.738 1.264", "H 0.662 0.310 -2.395", "H -3.327 -0.966 0.947", "H 3.147 0.402 0.068", "H -0.510 0.542 -1.372", "H -1.773 -1.044 0.747", "H 3.869 -0.874 -0.687"]}, "run_times": ["search by a learned potential (OrbMol-v2) plus a model of solvation, 8 runs (8 to 22 atoms): 18 to 1,244 s each on 16 vCPUs (AMD EPYC, Intel Xeon).", "convergence of saddles, with the descents to their ends, by B3LYP-D4 in C-PCM water, in PySCF, 11 runs (22 atoms): 482 to 2,176 s each on 8 vCPUs (AMD EPYC, Intel Xeon).", "relaxation of the lowest candidates by B3LYP-D4 in C-PCM water, in PySCF, 8 runs (12 to 22 atoms): 192 to 801 s each on 8 vCPUs (AMD EPYC, Intel Xeon).", "vibrations by B3LYP-D4 in C-PCM water, in PySCF, 8 runs (12 to 22 atoms): 234 to 2,029 s each on 16 vCPUs (AMD EPYC, Intel Xeon).", "def2-TZVPD single points in PySCF, in four functionals in SMD water, and in ωB97M-V also in C-PCM and a vacuum, 13 runs (22 atoms): 706 to 1,289 s each on 8 vCPUs (AMD EPYC, Intel Xeon).", "relaxation of the lowest candidates by B3LYP-D4 in C-PCM water, in PySCF, 4 runs (2 to 10 atoms): 12 to 149 s each on 4 vCPUs (AMD EPYC, Intel Xeon).", "vibrations by B3LYP-D4 in C-PCM water, in PySCF, 4 runs (2 to 10 atoms): 7 to 119 s each on 4 vCPUs (AMD EPYC, Intel Xeon).", "search by a learned potential (OrbMol-v2) plus a model of solvation, 3 runs (2 to 8 atoms): 11 to 128 s each on 4 vCPUs (AMD EPYC).", "def2-TZVPD single points in PySCF, in four functionals in SMD water, and in ωB97M-V also in C-PCM and a vacuum, 5 runs (2 to 12 atoms): 11 to 563 s each on 4 vCPUs (AMD EPYC, Intel Xeon)."]}